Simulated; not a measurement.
{"formula": "Ba3SrGe2", "space_group": "Ibam", "property": "Seebeck coefficient against doping and temperature", "of": {"carriers": "electrons"}, "method": {"name": "Boltzmann equation at a constant relaxation time, on HSE06's bands with spin–orbit coupling, as our own script fitted them to its levels and r²SCAN's", "program": "The DFT code and BoltzTraP2 26.3.1", "known_error": "In our tests on five undoped semimetals at 300 K, it had the wrong sign in two, and missed the measured coefficients by 8 to 79 μV/K, while it gave another, Fe₂VAl, a false gap of about 1 eV. In later tests with the DFT code on ScAs and WSi₂, whose bands overlap by over 1 eV, it had the right signs, and missed their small coefficients by up to 7 μV/K. In our tests on 16 doped crystals with gaps under 1 eV in r²SCAN, it missed 66 measured coefficients by 20 μV/K in the median, and nine in ten by under 70. Our checks add no k-points between the lines that a note describes, so a value can occasionally be off by several times what they show, above all where many bands cross near an edge, as in a supercell."}, "notes": ["The undoped values hang on the gap, and the coefficient above all on the assumption that electrons and holes have the same relaxation time. At 300 K they hold only for a perfect crystal, since a real one's defects can outnumber so few carriers.", "Each mass is that of one parabolic band with as many electrons and the same conductivity or Seebeck coefficient. Those are of the electrons alone, and count the undoped crystal's own among them.", "The values without an axis are for grains of all orientations side by side.", "While one sign of carrier conducts, the coefficient depends on how the relaxation time changes with energy, and not on its length. The second set of values has scattering in proportion to the density of states, which in doped crystals missed measurements by more, nearly always falling short, and sometimes had the wrong sign.", "Doping only moves the Fermi level in the static crystal's bands, which is crude at 10²¹ per cm³. Phonon drag and polarons are left out, and whether the crystal can be so doped or so heated isn't calculated."], "caution": "Some of these results are doubtful; see the notes after them.", "structure": {"cell": {"a": 7.678, "b": 16.413, "c": 7.502}, "sites": [["Ba", "4a", 0, 0, 0.25], ["Ba", "8j", 0.2177, 0.311, 0], ["Sr", "4b", 0.5, 0, 0.25], ["Ge", "8j", 0.2341, 0.6165, 0]], "relaxed_in": "r²SCAN", "starting_structure": "a calculated one from the Alexandria database"}, "values": {"net_doping_per_cm3": [1e+18, 1e+19, 1e+20, 1e+21], "seebeck_coefficient_microvolt_per_K": {"300 K": [-285, -122, -47, null], "600 K": [-172, -210, -101, -81], "900 K": [-65, -163, -160, -107]}, "seebeck_coefficient_with_scattering_by_density_of_states_microvolt_per_K": {"300 K": [-223, -60, 5, null], "600 K": [-214, -130, -8, 31], "900 K": [-144, -141, -39, 37]}, "seebeck_coefficient_by_axis_microvolt_per_K": {"a": {"300 K": [-288, -124, -46, null], "600 K": [-177, -210, -97, -48], "900 K": [-60, -156, -146, -72]}, "b": {"300 K": [-298, -135, -47, null], "600 K": [-59, -220, -137, -183], "900 K": [null, -174, -274, null]}, "c": {"300 K": [-280, -119, -47, null], "600 K": [-184, -207, -99, -55], "900 K": [-79, -167, -151, -80]}}, "conductivity_over_relaxation_time_1e18_per_ohm_m_s": {"300 K": [0.17, 1.4, 8.5, null], "600 K": [0.32, 1.2, 7.6, 35], "900 K": [1.1, 1.4, 6.4, 32]}, "conductivity_over_relaxation_time_by_axis_1e18_per_ohm_m_s": {"a": {"300 K": [0.24, 2.1, 13, null], "600 K": [0.46, 1.7, 11, 41], "900 K": [1.6, 2.1, 9.1, 37]}, "b": {"300 K": [0.027, 0.25, 1.7, null], "600 K": [0.07, 0.22, 1.6, 24], "900 K": [0.31, 0.36, 1.8, null]}, "c": {"300 K": [0.24, 1.9, 11, null], "600 K": [0.42, 1.6, 10, 40], "900 K": [1.4, 1.8, 8.3, 36]}}, "undoped_seebeck_coefficient_microvolt_per_K": {"300 K": -205, "600 K": -94, "900 K": -49}, "undoped_seebeck_coefficient_with_scattering_by_density_of_states_microvolt_per_K": {"300 K": -361, "600 K": -208, "900 K": -142}, "undoped_seebeck_coefficient_by_axis_microvolt_per_K": {"a": {"300 K": -224, "600 K": -101, "900 K": -45}, "b": {"300 K": 15, "600 K": 54, "900 K": null}, "c": {"300 K": -220, "600 K": -114, "900 K": -64}}, "undoped_conductivity_over_relaxation_time_1e18_per_ohm_m_s": {"300 K": 0.0093, "600 K": 0.27, "900 K": 1.1}, "undoped_conductivity_over_relaxation_time_by_axis_1e18_per_ohm_m_s": {"a": {"300 K": 0.013, "600 K": 0.39, "900 K": 1.6}, "b": {"300 K": 0.002, "600 K": 0.067, "900 K": 0.31}, "c": {"300 K": 0.013, "600 K": 0.36, "900 K": 1.4}}, "undoped_carriers_of_each_sign_per_cm3": {"300 K": 3.8e+16, "600 K": 1.5e+18, "900 K": 8e+18}, "fermi_level_above_the_conduction_band_bottom_eV": {"300 K": [-0.02, 0.07, 0.24, null], "600 K": [-0.07, 0.02, 0.21, 0.49], "900 K": [-0.07, -0.03, 0.16, 0.45]}, "conductivity_mass_in_electron_masses": {"300 K": [0.17, 0.2, 0.33, null], "600 K": [0.23, 0.25, 0.37, 0.81], "900 K": [0.33, 0.34, 0.44, 0.87]}, "seebeck_mass_in_electron_masses": {"300 K": [0.2, 0.21, 0.34, null], "600 K": [0.25, 0.26, 0.39, 1.4], "900 K": [0.35, 0.36, 0.49, 1.3]}, "highest_power_factor_over_relaxation_time_1e10_W_per_m_K2_s": {"300 K": 7.2, "600 K": null, "900 K": null}, "doping_at_that_power_factor_per_cm3": {"300 K": 9e+20, "600 K": null, "900 K": null}, "seebeck_coefficient_at_that_power_factor_microvolt_per_K": {"300 K": -47, "600 K": null, "900 K": null}, "with_a_coefficient_of_at_least_100_microvolt_per_K": {"highest_power_factor_over_relaxation_time_1e10_W_per_m_K2_s": {"300 K": 2.1, "600 K": 7.7}, "doping_at_that_power_factor_per_cm3": {"300 K": 8e+18, "600 K": 1e+20}, "seebeck_coefficient_at_that_power_factor_microvolt_per_K": {"300 K": -135, "600 K": -101}}, "gap_of_these_bands_eV": 0.24}, "ground_state": {"method": "r²SCAN", "program": "dft", "energy_above_hull_meV_per_atom": 54, "magnetic_order": "none"}, "notes_on_the_results": {"notes": ["The bands are r²SCAN's, corrected by a fit to HSE06's own levels at 46 k-points. Near the edges the fit misses a point that is left out of it by about 9 meV, on average.", "The bands have a gap of 0.24 eV, against a gap of 0.08 eV in r²SCAN with spin–orbit coupling. HSE06 was made self-consistent on a thin k-mesh, which can widen a narrow gap by about 0.05 eV.", "Within 0.3 eV of their bottom, the conduction bands have minima at Γ (one valley) and at Γ (one valley, 0.25 eV higher).", "The sums count the calculated bands' states within 1.2 eV of the band edges, with BoltzTraP2's limit on the Fermi function's argument (fd._FD_XMAX) set to 60. For the second set, our script finds the mean squared velocity at each energy in bins of 0.005 meV, on up to eight randomly shifted k-meshes.", "BoltzTraP2 interpolated the bands from 296 k-points that symmetry leaves distinct, and misses further points near the edges by about 2 meV. The crystal's lattice planes lie up to 8.2 Å apart, so each k-point near a band edge was put on a line of 12 across the zone, at right angles to those planes. As a check, the sums were repeated with lines of half as many, and with a Fourier series that is smoother from one line to the next, and on a coarser mesh of the interpolated bands, each time with other random shifts. That changes the given tables of Seebeck coefficients and conductivities by 5% or less, with a coefficient's size taken as at least 86 μV/K and at most 500. Any that it changes by over 5%, or doesn't give, is null, as is an axis's coefficient wherever its conductivity is. So is any mass or power factor that rests on one, or itself changes by over 10%, or whose best doping isn't settled.", "The undoped crystal's own electrons and holes change the coefficient by 10 μV/K or more up to 10¹⁸ per cm³ at 600 K and up to 10¹⁹ at 900 K, and the second set's often at heavier doping and lower temperature too. Those values hang on the gap, and on giving electrons and holes the same relaxation time.", "A Seebeck coefficient is also null where the Fermi level would lie over 0.5 eV beyond the gap, which wasn't calculated.", "The highest power factor is sought among the dopings of 10¹⁷ to 10²¹ per cm³ that give the coefficient the carriers' own sign, and leave the Fermi level within 0.5 eV of the gap. At 300 K it is still rising at one of those limits. At 300 K its coefficient is under 100 μV/K in size, so the carriers' own conduction of heat would leave a poor thermoelectric.", "The remaining notes are on the crystal's structure and ground state.", "In r²SCAN, a gap as narrow as this crystal's is often half the real one, or less."]}, "run_times": {"this_property": ["r²SCAN+SOC single point with band energies, 6 runs (12 atoms, 48 k-points): from 22 s (bands at 4 k-points) to 88 s (bands at 53 k-points) on 16 vCPUs (Intel Xeon), summing to 4.5 min.", "Gaussian-process model of a hybrid's correction to the bands, 4 runs: 1 to 2 s each on 4 vCPUs (AMD EPYC), summing to 7 s.", "HSE06+SOC single point with band energies, 3 runs (12 atoms, 9 k-points, light settings): from 2.3 min to 3.5 min (both of those: bands at 12 k-points) on 32 vCPUs (Intel Xeon), summing to 9.3 min.", "r²SCAN+SOC single point with band energies, 2 runs (12 atoms, 48 k-points, bands at 91 k-points): 71 to 80 s each on 16 vCPUs (Intel Xeon).", "BoltzTraP2, band interpolation and Boltzmann transport, 4 runs (12 atoms, 15 bands): from 11 s to 42 s (both of those: 296 irreducible k-points) on 4 vCPUs (AMD EPYC), summing to 94 s.", "BoltzTraP2, band interpolation and search for valleys (12 atoms, 15 bands, 120 irreducible k-points): 4 s on 4 vCPUs (AMD EPYC).", "Together these used 7.0 vCPU-hours."]}}